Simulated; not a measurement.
{"formula": "ScInSeS", "space_group": "R3m", "property": "electric field gradients and quadrupole couplings", "method": {"name": "r²SCAN", "program": "dft", "known_error": "In our tests on 74 crystals, 83 quadrupole couplings of various elements lay typically 10% from the measured ones, and within 25% four times in five, though small ones can be far off."}, "notes": ["The gradients are for atoms at rest. Vzz is the tensor's principal value of largest size. A coupling is the size of eQVzz/h, for the isotope's tabulated quadrupole moment Q (Stone, IAEA, INDC(NDS)-0833, 2021).", "Spin–orbit coupling is left out, which can move the gradients at and beside In. In our tests it moved some heavy elements' by next to nothing, and Bi's in Bi₂Se₃ by over half."], "values": {"sites": {"Sc": {"Vzz_1e21_V_per_m2": 0.51, "asymmetry": 0.0, "isotope": "45Sc", "quadrupole_coupling_size_MHz": 2.72, "highest_NQR_line_MHz": 0.583}, "In": {"Vzz_1e21_V_per_m2": -3.89, "asymmetry": 0.0, "Vzz_axis": "along c", "isotope": "115In", "quadrupole_coupling_size_MHz": 72.7, "highest_NQR_line_MHz": 12.1}, "Se": {"Vzz_1e21_V_per_m2": 4.88, "asymmetry": 0.0}, "S": {"Vzz_1e21_V_per_m2": 1.04, "asymmetry": 0.0, "isotope": "33S", "quadrupole_coupling_size_MHz": 1.74, "highest_NQR_line_MHz": 0.871}}}, "structure": {"cell": {"a": 3.826, "c": 23.151}, "sites": [["Sc", "3a", 0, 0, 0], ["In", "3a", 0, 0, 0.1696], ["Se", "3a", 0, 0, 0.5954], ["S", "3a", 0, 0, 0.3896]], "relaxed_in": "r²SCAN", "starting_structure": "a calculated one from the Alexandria database"}, "ground_state": {"method": "r²SCAN", "program": "dft", "energy_above_hull_meV_per_atom": 78, "magnetic_order": "none"}, "notes_on_the_results": {"notes": ["By Löwdin's projections, In's p orbital along the axis of Vzz holds 0.39 electrons, and the two across it 0.33 each on average. These counts move charge from anions to cations, so they compare only between sites with like neighbours, and to about 0.03 electron. In our tests an imbalance of under 0.2 electron followed the gradient poorly.", "The remaining notes are on the crystal's structure and ground state.", "At its size, the gap in r²SCAN is typically 20 to 40% too narrow, by our tests, and can be under half the real one."]}, "run_times": {"this_property": ["r²SCAN single point with electric field gradients (4 atoms, 400 k-points): 6 s on 4 vCPUs (AMD EPYC).", "r²SCAN single point (4 atoms, 400 k-points): 7 s on 4 vCPUs (AMD EPYC).", "Together these used 52 vCPU-seconds."]}}